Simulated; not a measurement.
{"formula": "BaSr2Zn2", "space_group": "C2/m", "property": "Bader charges", "method": {"name": "r²SCAN, with Bader's analysis of the density", "program": "our DFT code", "known_error": "In our tests on over 100 crystals, our DFT code's and VASP's mean charges of an element differed by 0.01 e in the median, and by about 0.3 e at most, in perchlorates, where our DFT code's match a calculation with all the electrons."}, "notes": ["A Bader charge is not an oxidation state: in a salt it's usually smaller, and in an alloy it also counts how the atoms share the space.", "Our own script averages the atoms' charges, and gives any maximum of the density on a bond between two like atoms of a non-metal or metalloid to those atoms.", "Electrons between the atoms, as in an electride, count as an atom's unless the density has a maximum there.", "The remaining notes are on the crystal's structure and ground state.", "r²SCAN can give a metal moments that are too large, or that the real one lacks, and can choose the wrong order."], "caution": "The crystal's structure or ground state is in some doubt; see the notes after the results.", "values": {"mean_charges_e": {"Ba": 0.93, "Sr": 0.72, "Zn": -1.18}, "mean_basin_volumes_Å3": {"Ba": 40.6, "Sr": 37.2, "Zn": 39.3}}, "structure": {"cell": {"a": 13.927, "b": 4.508, "c": 6.264, "beta": 100.26}, "sites": [["Ba", "2a", 0, 0, 0], ["Sr", "4i", 0.3525, 0, 0.4295], ["Zn", "4i", 0.2638, 0, 0.9149]], "relaxed_in": "r²SCAN", "starting_structure": "a calculated one from the Alexandria database"}, "ground_state": {"method": "r²SCAN", "program": "our DFT code", "energy_above_hull_meV_per_atom": 67, "magnetic_order": "ferromagnetic", "kind_of_order_is_decided_in_this_method": false}, "notes_on_the_results": {"notes": ["The remaining notes are on the crystal's structure and ground state.", "Another structure of this formula, one from Alexandria in space group P4/mbm, lies 35 meV per atom below the crystal.", "The magnetic order is undecided, since no order with opposed spins was tried."]}, "run_times": {"this_property": ["Our DFT code, r²SCAN single point with Bader charges, 2 runs (5 atoms, 512 k-points, spin-polarised): 51 s to 4.0 min each on 16 vCPUs (Intel Xeon)."]}}